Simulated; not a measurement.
{"formula": "La8Ir3Te4Se", "space_group": "R-3m", "property": "Bader charges", "method": {"name": "r²SCAN+rVV10, with Bader's analysis of the density", "program": "our DFT code", "known_error": "In our tests on over 100 crystals, our DFT code's and VASP's mean charges of an element differed by 0.01 e in the median, and by about 0.3 e at most, in perchlorates, where our DFT code's match a calculation with all the electrons."}, "notes": ["A Bader charge is not an oxidation state: in a salt it's usually smaller, and in an alloy it also counts how the atoms share the space.", "Our own script averages the atoms' charges, and gives any maximum of the density on a bond between two like atoms of a non-metal or metalloid to those atoms.", "Electrons between the atoms, as in an electride, count as an atom's unless the density has a maximum there.", "The values leave out spin–orbit coupling."], "caution": "The crystal's structure or ground state is in some doubt; see the notes after the results.", "structure": {"cell": {"a": 8.651, "c": 22.647}, "sites": [["La", "6c", 0, 0, 0.2368], ["La", "18h", 0.159, 0.841, 0.0958], ["Ir", "9d", 0.5, 0, 0.5], ["Te", "3a", 0, 0, 0], ["Te", "9e", 0.5, 0, 0], ["Se", "3b", 0, 0, 0.5]], "relaxed_in": "r²SCAN+rVV10", "starting_structure": "a calculated one from the Alexandria database"}, "values": {"mean_charges_e": {"La": 1.54, "Ir": -1.95, "Te": -1.27, "Se": -1.38}, "mean_basin_volumes_Å3": {"La": 23.1, "Ir": 34.5, "Te": 42.0, "Se": 32.7}}, "ground_state": {"method": "r²SCAN+rVV10", "program": "our DFT code", "energy_above_hull_meV_per_atom": 17, "magnetic_order": "ferromagnetic", "kind_of_order_is_decided_in_this_method": false}, "notes_on_the_results": {"notes": ["The remaining notes are on the crystal's structure and ground state.", "DFT often gives a metal weak moments that the real one lacks, so this one's may not be real."]}, "run_times": {"this_property": ["Our DFT code, r²SCAN+rVV10 single point with Bader charges (16 atoms, 448 k-points, spin-polarised): 99 s on 16 vCPUs (AMD EPYC)."]}}